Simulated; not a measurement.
{"formula": "Na3TaSeS3", "space_group": "R3m", "property": "orbital make-up of the electronic states", "method": {"name": "r²SCAN+rVV10, with Löwdin's projections of the states", "program": "our DFT code", "known_error": "In our tests on 61 crystals, our DFT code and VASP agreed within 0.05 eV on a centre and 1 point on a share nine times in ten, but another choice of orbitals often changes a share by 10 to 60% of itself, and typically moves a centre by 0.1 eV, or by 0.3 for an early metal's d and 0.7 for a metal's p."}, "notes": ["Our DFT code projects the states on free atoms' orbitals, made orthogonal by Löwdin's method, and our own script averages over energy, so counts and shares are approximate.", "A shell's centre is the mean energy of the middle 80% of its filled states, over all its element's atoms, and its marks are the means around their 10% and 90% points. Its count includes its share of the bonds, so a formally empty shell has one too.", "Energies are from the valence-band top, and states are counted down to −17 eV. A shell may have gaps between its marks, so its centre is a mean and needn't be a level. Weight in a distant band can pull a mark far out, and the centre too.", "The shares of the highest filled and the lowest empty state are means over any states that are degenerate with them. Those within 0.3 eV can differ, since a flatter band nearby can outweigh that state.", "The rest of the states lies in shells that aren't named, such as most elements' outer s, or in no orbital, as between the atoms. Most metals' empty p shells aren't projected on, so their neighbours' counts and shares take in part of that weight.", "These states are calculated without spin–orbit coupling, which would split Se 4p and Ta 5d.", "The remaining notes are on the crystal's structure and ground state.", "The gap in r²SCAN+rVV10 is typically 20 to 30% too narrow, by our tests."], "values": {"filled_shells": {"Ta 5d": {"electrons_per_atom": 3.7, "centre_eV": null, "lower_mark_eV": null, "upper_mark_eV": -1.6}, "Se 4p": {"electrons_per_atom": 4.8, "centre_eV": -0.8, "lower_mark_eV": -2.0, "upper_mark_eV": -0.1}, "S 3p": {"electrons_per_atom": 4.8, "centre_eV": -1.3, "lower_mark_eV": -2.2, "upper_mark_eV": -0.1}}, "shares_within_0.3_eV_of_the_valence_band_top_percent": {"S 3p": 59, "Se 4p": 40, "the rest": 1}, "shares_within_0.3_eV_of_the_conduction_band_bottom_percent": {"Ta 5d": 61, "S 3p": 18, "Se 4p": 6, "the rest": 14}, "shares_of_the_highest_filled_state_percent": {"S 3p": 56, "Se 4p": 43, "the rest": 1}, "shares_of_the_lowest_empty_state_percent": {"Ta 5d": 63, "S 3p": 16, "Se 4p": 5, "the rest": 16}}, "structure": {"cell": {"a": 9.873, "c": 11.624}, "sites": [["Na", "9b", 0.1646, 0.8354, 0], ["Ta", "3a", 0, 0, 0.1682], ["Se", "3a", 0, 0, 0.3759], ["S", "9b", 0.2082, 0.7918, 0.7683]], "relaxed_in": "r²SCAN+rVV10", "starting_structure": "a calculated one from the Open Quantum Materials Database"}, "ground_state": {"method": "r²SCAN+rVV10", "program": "our DFT code", "energy_above_hull_meV_per_atom": 109, "magnetic_order": "none"}, "notes_on_the_results": {"notes": ["Part of Ta 5d lies far down, among the s bands, which pull its lower mark down to −7.5 eV, and can pull its centre too, which comes out at −2.09 eV, so neither is given as a value."]}, "run_times": {"this_property": ["Our DFT code, r²SCAN+rVV10 single point with density of states (8 atoms, 4×4×4 k-mesh, 8×8×8 k-mesh for the density of states): 13 s on 16 vCPUs (AMD EPYC)."]}}